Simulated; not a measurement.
{"formula": "Li2TlScCl6", "space_group": "R-3", "property": "orbital make-up of the electronic states", "method": {"name": "r²SCAN+rVV10, with Löwdin's projections of the states", "program": "our DFT code", "known_error": "In our tests on 61 crystals, our DFT code and VASP agreed within 0.05 eV on a centre and 1 point on a share nine times in ten, but another choice of orbitals often changes a share by 10 to 60% of itself, and typically moves a centre by 0.1 eV, or by 0.3 for an early metal's d and 0.7 for a metal's p."}, "notes": ["Our DFT code projects the states on free atoms' orbitals, made orthogonal by Löwdin's method, and our own script averages over energy, so counts and shares are approximate.", "A shell's centre is the mean energy of the middle 80% of its filled states, over all its element's atoms, and its marks are the means around their 10% and 90% points. Its count includes its share of the bonds, so a formally empty shell has one too.", "Energies are from the valence-band top, and states are counted down to −17 eV. A shell may have gaps between its marks, so its centre is a mean and needn't be a level. Weight in a distant band can pull a mark far out, and the centre too.", "The shares of the highest filled and the lowest empty state are means over any states that are degenerate with them. Those within 0.3 eV can differ, since a flatter band nearby can outweigh that state.", "The rest of the states lies in shells that aren't named, such as most elements' outer s, or in no orbital, as between the atoms. Most metals' empty p shells aren't projected on, so their neighbours' counts and shares take in part of that weight.", "The d shell of Sc is wide enough to take in part of the neighbours' states, so its weight in the filled states can be too high.", "These states are calculated without spin–orbit coupling, which would split Tl 6p.", "The remaining notes are on the crystal's structure and ground state.", "The gap of a halide in r²SCAN+rVV10 is typically 25 to 35% too narrow, by our tests."], "structure": {"cell": {"a": 6.334, "c": 22.45}, "sites": [["Li", "6c", 0, 0, 0.1703], ["Tl", "3a", 0, 0, 0], ["Sc", "3b", 0, 0, 0.5], ["Cl", "18f", -0.0025, 0.3236, 0.5623]], "relaxed_in": "r²SCAN+rVV10", "starting_structure": "a calculated one from the Alexandria database"}, "values": {"filled_shells": {"Tl 6s": {"electrons_per_atom": 2.0, "centre_eV": -2.71, "lower_mark_eV": -4.1, "upper_mark_eV": -0.3}, "Tl 6p": {"electrons_per_atom": 0.6, "centre_eV": null, "lower_mark_eV": null, "upper_mark_eV": -1.2}, "Sc 3d": {"electrons_per_atom": 1.5, "centre_eV": null, "lower_mark_eV": null, "upper_mark_eV": -1.4}, "Cl 3p": {"electrons_per_atom": 5.6, "centre_eV": -1.75, "lower_mark_eV": -3.0, "upper_mark_eV": -0.7}}, "shares_within_0.3_eV_of_the_valence_band_top_percent": {"Cl 3p": 71, "Tl 6s": 26, "Sc 3d": 1, "the rest": 1}, "shares_within_0.3_eV_of_the_conduction_band_bottom_percent": {"Sc 3d": 85, "Cl 3p": 8, "Tl 6p": 4, "the rest": 3}, "shares_of_the_highest_filled_state_percent": {"Cl 3p": 69, "Tl 6s": 30, "the rest": 1}, "shares_of_the_lowest_empty_state_percent": {"Sc 3d": 83, "Tl 6p": 8, "Cl 3p": 5, "the rest": 4}}, "ground_state": {"method": "r²SCAN+rVV10", "program": "our DFT code", "energy_above_hull_meV_per_atom": 26, "magnetic_order": "none"}, "notes_on_the_results": {"notes": ["Part of Tl 6p lies far down, among the s bands, which pull its lower mark down to −14.0 eV, and can pull its centre too, which comes out at −4.83 eV, so neither is given as a value.", "Part of Sc 3d lies far down, among the s bands, which pull its lower mark down to −11.1 eV, and can pull its centre too, which comes out at −2.87 eV, so neither is given as a value."]}, "run_times": {"this_property": ["Our DFT code, r²SCAN+rVV10 single point with density of states (10 atoms, 5×5×5 k-mesh, 11×11×11 k-mesh for the density of states): 37 s on 16 vCPUs (Intel Xeon)."]}}